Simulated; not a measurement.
{"formula": "RbAuI3", "space_group": "C2/m", "property": "relaxed structure and ground state", "method": {"name": "r²SCAN", "program": "dft", "spin_orbit_shift_from": {"band gap": "r²SCAN+SOC", "formation energy": "r²SCAN+SOC"}, "in_general": "The crystal is relaxed with density functional theory in a plane-wave PAW code, using r²SCAN, a meta-GGA functional, with spin. DFT starts from a learned potential's guess (PET-MAD or PET-OMat) where that lies near the starting structure, and from the starting structure too where the guess goes far. A few collinear magnetic orders are tried wherever a moment survives, and the relaxation keeps the starting symmetry unless such an order lowers it. All this is at 0 K, for perfectly ordered crystals, without zero-point energy, spin–orbit coupling, a Hubbard U or long-range dispersion forces."}, "values": {"volume_Å3_per_atom": 42.15, "density_g_per_cm3": 5.22, "formation_energy_eV_per_atom": -0.787, "cohesive_energy_eV_per_atom": 2.37, "band_gap_eV": 0.84, "least_direct_gap_eV": 0.92, "formation_energy_with_spin_orbit_eV_per_atom": -0.771, "band_gap_with_spin_orbit_eV": 0.73, "magnetic_order": "none"}, "structure": {"cell": {"a": 13.516, "b": 7.999, "c": 8.834, "beta": 118.03}, "sites": [["Rb", "4i", 0.2224, 0, 0.7218], ["Au", "2a", 0, 0, 0], ["Au", "2d", 0, 0.5, 0.5], ["I", "4i", 0.2175, 0, 0.1401], ["I", "8j", 0.039, 0.2645, 0.3189]], "relaxed_in": "r²SCAN", "starting_structure": "a measured one from the Crystallography Open Database", "before_relaxation": {"space_group": "C2/m", "cell": {"a": 13.594, "b": 7.932, "c": 8.725, "beta": 119.74}, "sites": [["Rb", "4i", 0.2328, 0, 0.7357], ["Au", "2a", 0, 0, 0], ["Au", "2d", 0, 0.5, 0.5], ["I", "4i", 0.2172, 0, 0.1493], ["I", "8j", 0.0357, 0.2656, 0.3177]]}}, "measured": ["Measured at 295 K: a = 13.594 Å, b = 7.932 Å, c = 8.725 Å and β = 119.74° (Matsushita et al., Acta Crystallographica E, 2005; COD 2206809). The relaxed volume is 3.2% larger. In the measured cell, the relaxed fractional coordinates put every atom within 0.14 Å of its measured place."], "notes_on_the_results": {"notes": ["Relaxed RbAuI₃: space group C2/m, 10 atoms in the primitive cell, 42.15 Å³ per atom, 5.22 g/cm³", "Neighbours: Rb has 9 I at 3.73 to 4.15 Å. Au1 has 6 I (2 at 2.60 and 4 at 3.36 Å, the nearest two 180° apart). Au2 has 6 I (4 at 2.68 and 2 at 3.64 Å) [AuI₄ square]. I1 has 2 Au at 2.60 and 3.64 Å and 3 Rb (1 at 3.73 and 2 at 4.15 Å). I2 has 2 Au at 2.68 and 3.36 Å (161° apart) and 3 Rb (1 at 3.87, 1 at 3.89 and 1 at 3.99 Å).", "Formation energy: −0.787 eV per atom, from bcc Rb (space group Im-3m), fcc Au (space group Fm-3m) and solid I₂ (space group Cmce).", "Magnetism: no moments survive from a start with parallel spins.", "Band gap (r²SCAN): 0.84 eV, indirect, from the zone-boundary point k = (1, 0, −0.5) to the zone-boundary point k = (0.5, 0.5, 0). The least direct gap is 0.92 eV, at a point near k = (0, 0.5, 0). Here k is in the reciprocal axes of the conventional cell.", "Band gap in r²SCAN, with spin–orbit coupling: 0.73 eV, against 0.84 eV without it. With it the least direct gap is 0.85 eV.", "In r²SCAN the coupling raises the formation energy by 0.016 eV per atom, to −0.771."]}, "run_times": {"this_calculation": ["r²SCAN single point, 3 runs (10 atoms): from 12 s (30 k-points) to 20 s (128 k-points) on 4 vCPUs (Intel Xeon), summing to 50 s.", "r²SCAN relaxation, 3 runs (10 atoms): from 8 s (96 k-points, 2 steps) to 20 s (48 k-points, 8 steps) on 16 vCPUs, summing to 38 s.", "r²SCAN single point with band energies, 2 runs (10 atoms, 60 k-points): 9 s (bands at 86 k-points) and 16 s (bands at 35 k-points) on 16 vCPUs (AMD EPYC).", "r²SCAN single point with band energies, 2 runs (10 atoms, 60 k-points, bands at 17 k-points): 20 to 24 s each on 4 vCPUs (Intel Xeon).", "r²SCAN+SOC single point with band energies, 2 runs (10 atoms, 30 k-points): 16 s (bands at 10 k-points) and 28 s (with a search for the band edges over many further k-points) on 16 vCPUs (Intel Xeon).", "Together these used 35 vCPU-minutes."]}}